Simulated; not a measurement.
{"formula": "MnSn3S6", "space_group": "P2_1/m", "property": "Bader charges", "method": {"name": "r²SCAN, with Bader's analysis of the density", "program": "our DFT code", "known_error": "In our tests on over 100 crystals, our DFT code's and VASP's mean charges of an element differed by 0.01 e in the median, and by about 0.3 e at most, in perchlorates, where our DFT code's match a calculation with all the electrons."}, "notes": ["Sites are numbered by element in the order of the structure's list, and are given only where an element's atoms differ by 0.05 e or more.", "A Bader charge is not an oxidation state: in a salt it's usually smaller, and in an alloy it also counts how the atoms share the space.", "Our own script averages the atoms' charges, and gives any maximum of the density on a bond between two like atoms of a non-metal or metalloid to those atoms.", "The values leave out spin–orbit coupling.", "The remaining notes are on the crystal's structure and ground state.", "r²SCAN can choose the wrong magnetic order, or give one to a crystal that really has none."], "caution": "The crystal's structure or ground state is in some doubt; see the notes after the results.", "values": {"mean_charges_e": {"Mn": 1.28, "Sn": 1.49, "S": -0.96}, "charges_of_unlike_sites_e": {"Sn1": 1.67, "Sn2": 1.14, "Sn3": 1.66, "S1": -1.05, "S2": -0.99, "S3": -0.87, "S4": -1.03, "S5": -0.92, "S6": -0.9}, "mean_basin_volumes_Å3": {"Mn": 11.9, "Sn": 17.6, "S": 26.6}}, "structure": {"cell": {"a": 9.229, "b": 3.765, "c": 12.964, "beta": 94.99}, "sites": [["Mn", "2e", 0.044, 0.25, 0.1356], ["Sn", "2e", 0.127, 0.25, 0.6021], ["Sn", "2e", 0.3906, 0.25, 0.377], ["Sn", "2e", 0.6636, 0.25, 0.9606], ["S", "2e", 0.1565, 0.25, 0.9636], ["S", "2e", 0.4091, 0.25, 0.5942], ["S", "2e", 0.5085, 0.25, 0.1168], ["S", "2e", 0.8002, 0.25, 0.8027], ["S", "2e", 0.8561, 0.25, 0.5416], ["S", "2e", 0.8666, 0.25, 0.2699]], "relaxed_in": "r²SCAN", "starting_structure": "a calculated one from the Alexandria database"}, "ground_state": {"method": "r²SCAN", "program": "our DFT code", "energy_above_hull_meV_per_atom": 56, "magnetic_order": "antiferromagnetic"}, "notes_on_the_results": {"notes": ["The remaining notes are on the crystal's structure and ground state.", "The crystal's relaxation moved far from the starting structure.", "In its magnetic order, a distortion shifts atoms by up to 0.03 Å, which is averaged out in the structure that is given.", "Without a U, the gap in r²SCAN of a compound with moments on an open d shell can be several times too narrow."]}, "run_times": {"this_property": ["Our DFT code, r²SCAN single point with Bader charges (40 atoms, 60 k-points, spin-polarised): 1.8 min on 16 vCPUs (AMD EPYC)."]}}